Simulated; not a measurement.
{"formula": "LiMo3O8", "space_group": "C2/m", "property": "magnetic ground state among collinear orders", "method": {"name": "r²SCAN+U (U = 2.7 eV on Mo)", "program": "dft", "known_error": "On oxides and halides with a U in our tests, it told rightly whether a magnet has a net moment or is an antiferromagnet in 158 of 184, missed measured ordered moments by 0.3 μB on average, and gave an order to 10 of 11 that really have none. Its competing phases and elements may have used any of our builds. Put on one zero, their energies agreed within 0.13 meV per atom in nine of ten, but about one magnetic run in fifty ended in another state."}, "notes": ["The moments are spins alone, and a site's is that within a sphere whose radius is about 0.4 of its atom's shortest bond. That holds only a third to three quarters of a 4d or 5d ion's spin.", "A label such as Mo1 counts that element's sites, in the structure's order.", "The gap in r²SCAN+U may be too narrow, but a U on Mo or W can also open a gap in a crystal that is really a metal."], "caution": "Some of these results are doubtful; see the notes after them.", "structure": {"cell": {"a": 8.811, "b": 5.821, "c": 6.436, "beta": 92.13}, "sites": [["Li", "2a", 0, 0, 0], ["Mo", "2c", 0, 0, 0.5], ["Mo", "4i", 0.3535, 0, 0.2481], ["O", "4i", 0.2338, 0, 0.4618], ["O", "4i", 0.2428, 0, 0.0239], ["O", "8j", 0.0274, 0.2468, 0.7405]], "relaxed_in": "r²SCAN+U (U = 2.7 eV on Mo)", "starting_structure": "a calculated one from the Alexandria database"}, "values": {"magnetic_order": "antiferromagnetic", "kind_of_order_is_decided_in_this_method": true, "net_moment_μB_per_formula_unit": 0.0, "site_moments_μB": {"Mo1": [1.68, -1.68]}, "list_of_orders": [{"order": "the ground state's order (spins opposed in half of the Mo1–Mo1 pairs at 5.28 Å and all at 6.44 Å)", "energy_meV_per_magnetic_atom": -5.6}, {"order": "spins opposed in half of the Mo1–Mo1 pairs at 5.28 Å and none at 6.44 Å", "energy_meV_per_magnetic_atom": -5.6}, {"order": "spins opposed in none of the Mo1–Mo1 pairs at 5.28 Å and all at 6.44 Å", "energy_meV_per_magnetic_atom": 0.0}, {"order": "parallel spins", "energy_meV_per_magnetic_atom": 0}, {"order": "spins opposed in all of the Mo1–Mo1 pairs at 5.28 Å and all at 6.44 Å", "energy_meV_per_magnetic_atom": 1.8}]}, "ground_state": {"method": "r²SCAN+U", "program": "dft", "energy_above_hull_meV_per_atom": 30}, "notes_on_the_results": {"notes": ["By their coarse meshes of k-points, the list's energies can be several meV off.", "Learned potentials relaxed some other structures of this formula and put them higher, and DFT didn't calculate them, so one may still be lower.", "Spins are opposed in half of the Mo1–Mo1 pairs at 5.28 Å and in all at 5.82 Å. The spins form alternating (1 1 −1) layers, 3.9 Å apart.", "This is the lowest state found from seven collinear starts. The list's distances and energies, per magnetic atom, are from rougher runs with fewer k-points, on the structure relaxed from parallel spins. With the full k-points, and relaxed only where that promised a gain, this state lies 5.6 meV per magnetic atom below parallel spins. Relaxing this order promised next to no gain, so its structure is the one to which the parallel start relaxed. The list leaves out further states, from +1.9 up. The atoms that count as magnetic here are 1/3 of the Mo."]}}